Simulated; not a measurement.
{"formula": "CrNi2Pt3", "space_group": "Cmmm", "property": "magnetic ground state among collinear orders", "method": {"name": "r²SCAN", "program": "dft", "known_error": "On metals of V to Ni other than oxides and halides in our tests, it told rightly whether a magnet has a net moment or is an antiferromagnet in 82 of 96, made strong magnets' net moments 14% too large on average, and gave moments to 13 of 22 that have no magnetic order. Its competing phases and elements may have used any of our builds. Put on one zero, their energies agreed within 0.13 meV per atom in nine of ten, but about one magnetic run in fifty ended in another state."}, "notes": ["The moments are spins alone, and a site's is that within a sphere whose radius is about 0.4 of its atom's shortest bond.", "A label such as Ni1 counts that element's sites, in the structure's order.", "The values with spin–orbit coupling rest on a further run, with no atom moved and the spins started along c. All the others leave it out.", "Moments that are too large can reverse the polarisation's sign, as they do in iron.", "r²SCAN puts the magnetic metals Cr, Fe and Co too low in energy beside many of their compounds, so one that has been made can seem unstable, most of all where that element is among its competing phases.", "In our tests r²SCAN made most magnetic metals' net moments too large, a few by over half. A weak moment can be several times too large, and even a large one may not be real."], "caution": "Some of these results are doubtful; see the notes after them.", "values": {"magnetic_order": "ferrimagnetic", "kind_of_order_is_decided_in_this_method": true, "net_moment_μB_per_formula_unit": 1.53, "magnetisation_T": 0.22, "site_moments_μB": {"Cr": [2.77, -2.97], "Ni1": [0.87, -0.91], "Ni2": 0.87, "Ni3": 0.9, "Pt1": [0.19, 0.09], "Pt2": [0.17, 0.12]}, "spin_polarisation_at_fermi_level_percent": -38, "with_spin_orbit": {"sizes_of_spin_moments_μB": {"Cr": {"from": 2.77, "to": 2.94}, "Ni": 0.86, "Pt": 0.13}, "net_spin_moment_μB_per_formula_unit": 1.49}, "without_it_on_the_same_k_points": {"sizes_of_spin_moments_μB": {"Cr": {"from": 2.77, "to": 2.96}, "Ni": 0.89, "Pt": {"from": 0.09, "to": 0.19}}, "net_spin_moment_μB_per_formula_unit": 1.52}, "list_of_orders": [{"order": "the ground state's order (spins opposed in all of the Cr–Cr pairs at 2.85 Å, none at 3.65 Å and all at 7.31 Å)", "energy_meV_per_magnetic_atom": -66}, {"order": "spins opposed in half of the Cr–Cr pairs at 2.85 Å, all at 3.65 Å and none at 7.31 Å", "energy_meV_per_magnetic_atom": -59}, {"order": "spins opposed in all of the Cr–Cr pairs at 2.85 Å, all at 3.65 Å and all at 7.31 Å", "energy_meV_per_magnetic_atom": -53}, {"order": "spins opposed in all of the Cr–Cr pairs at 2.85 Å, none at 3.65 Å and none at 7.31 Å", "energy_meV_per_magnetic_atom": -45}, {"order": "parallel spins", "energy_meV_per_magnetic_atom": 0}]}, "structure": {"cell": {"a": 3.844, "b": 11.532, "c": 7.3}, "sites": [["Cr", "4i", 0, 0.3349, 0], ["Ni", "2a", 0, 0, 0], ["Ni", "2d", 0, 0, 0.5], ["Ni", "4j", 0, 0.3304, 0.5], ["Pt", "4l", 0, 0.5, 0.2552], ["Pt", "8n", 0, 0.1661, 0.2521]], "relaxed_in": "r²SCAN", "starting_structure": "a calculated one from the Alexandria database"}, "ground_state": {"method": "r²SCAN", "program": "dft", "energy_above_hull_meV_per_atom": 24}, "notes_on_the_results": {"notes": ["By their coarse meshes of k-points, the list's energies can be several meV off.", "The polarisation is averaged over about 0.1 eV, and is negative since it favours the minority spin.", "Spins are parallel out to 2.71 Å, and opposed in all of the Cr–Cr pairs at 2.74 Å and in half of the Cr–Ni3 pairs at 3.65 Å.", "This is the lowest state found from 14 collinear starts. The list's distances and energies, per Cr or Ni atom, are from rougher runs with fewer k-points, on the structure relaxed from parallel spins. With the two compared states relaxed and with the full k-points, this state lies 31 meV per Cr or Ni atom below the state whose large Cr spins are parallel. The list leaves out further states, from −40 up."]}}